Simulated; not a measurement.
{"formula": "NiSe2", "space_group": "Pa-3", "property": "sound speeds, the Debye temperature, and rough estimates of the thermal conductivity", "method": {"name": "Christoffel's equation for sound, starting from the crystal as relaxed in rev-vdW-DF2", "program": "VASP 6.6.1", "run_in": "rev-vdW-DF2", "by_quantity": ["Debye temperature, longitudinal speed of sound, transverse speed of sound: rev-vdW-DF2, from the elastic constants"], "in_general": "The elastic constants, from strained cells in the ground state's own method, give the speeds and the Debye temperature. Cahill's model gives the conductivity of a glass, and Slack's formula a rough one for the crystal, with no scattering calculated and the anharmonicity guessed from Poisson's ratio. In our test on 51 measured crystals, with r²SCAN's elastic constants, Slack's was typically off by a factor of 2.6, either way. The ground state's own program gives the stresses. Our own scripts fit the elastic constants to them, and apply the published formulas."}, "structure": {"cell": {"a": 5.908}, "sites": [["Ni", "4a", 0, 0, 0], ["Se", "8c", 0.3742, 0.3742, 0.3742]], "relaxed_in": "rev-vdW-DF2", "starting_structure": "a measured one from the Crystallography Open Database"}, "values": {"longitudinal_sound_speed_of_a_polycrystal_in_km/s": 4.74, "shear_sound_speed_of_a_polycrystal_in_km/s": 2.49, "Debye_mean_of_the_sound_speeds_in_km/s": 2.78, "highest_sound_speed_in_any_direction_in_km/s": 4.78, "lowest_sound_speed_in_any_direction_in_km/s": 2.45, "acoustic_impedance_of_a_polycrystal_in_MRayl": 33.1, "Debye_temperature_from_the_elastic_constants_in_K": 321, "least_lattice_thermal_conductivity_at_300_K_by_Cahill's_model_in_W/(m_K)": 0.75, "lattice_thermal_conductivity_at_300_K_by_Slack's_formula_in_W/(m_K)": null}, "notes_on_the_results": {"notes": ["Sound, from the elastic constants by VASP's rev-vdW-DF2: in a polycrystal 4.74 km/s lengthwise and 2.49 in shear, from a bulk modulus of 98.9 GPa, a shear modulus of 43.3 GPa and a density of 6.98 g/cm³. Its acoustic impedance is 33.1 MRayl.", "The three waves' speeds in km/s are 4.78, 2.45 and 2.45 along a. Over all directions they range from 2.45 to 4.78.", "Debye temperature: 321 K, from a mean speed of 2.78 km/s, which is over the single crystal's directions and weights the slowest waves most.", "Cahill's model gives 0.75 W/(m K) at 300 K for the conductivity that its lattice would have as a glass, which is roughly the least that it could have.", "In rev-vdW-DF2 it is a metal, whose electrons carry and scatter heat, so Slack's estimate is left out."]}, "run_times": {"this_calculation": ["The learned potential PET-OMat, finite-difference Hessian to precondition DFT's relaxation, 2 runs (12 atoms): 11 to 12 s each on 4 vCPUs (AMD EPYC).", "VASP, rev-vdW-DF2 relaxation in a fixed cell for the elastic constants, 2 runs (12 atoms, 10×10×10 k-mesh, 3 steps): 24 to 29 min each on 16 vCPUs.", "Together these used 14 vCPU-hours."]}}